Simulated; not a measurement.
{"formula": "Ca2CoRuO6", "space_group": "P-1", "property": "electric field gradients and quadrupole couplings", "method": {"name": "r²SCAN+U (U = 2.3 eV on Co)", "program": "dft", "known_error": "In our tests on 74 crystals, none a known magnet or with a U, 83 quadrupole couplings lay typically 10% from the measured ones, but small ones can be far off, and in four salts with nearly degenerate d orbitals Fe's Mössbauer splittings were mostly 1.6 to 3 times too large."}, "notes": ["The gradients are for atoms at rest. Vzz is the tensor's principal value of largest size. A coupling is the size of eQVzz/h, for the isotope's tabulated quadrupole moment Q (Stone, IAEA, INDC(NDS)-0833, 2021). A site's number counts its element's sites in the structure's order.", "The remaining notes are on the crystal's structure and ground state.", "A non-collinear magnetic order, of which none was calculated, may be lower.", "r²SCAN+U can choose the wrong magnetic order, or give one to a crystal that really has none."], "caution": "The crystal's structure or ground state is in some doubt; see the notes after the results.", "structure": {"cell": {"a": 5.36, "b": 5.391, "c": 5.386, "alpha": 119.05, "beta": 91.42, "gamma": 118.61}, "sites": [["Ca", "2i", 0.2639, 0.5177, 0.7645], ["Co", "1a", 0, 0, 0], ["Ru", "1f", 0.5, 0, 0.5], ["O", "2i", 0.1634, 0.9058, 0.6504], ["O", "2i", 0.3061, 0.512, 0.2047], ["O", "2i", 0.2996, 0.0031, 0.1968]], "relaxed_in": "r²SCAN+U (U = 2.3 eV on Co)", "starting_structure": "a calculated one from the Alexandria database"}, "values": {"sites": {"Ca": {"Vzz_1e21_V_per_m2": -2.8, "asymmetry": 0.63, "isotope": "43Ca", "quadrupole_coupling_size_MHz": 2.76, "highest_NQR_line_MHz": 0.566}, "Co": {"Vzz_1e21_V_per_m2": 14.6, "asymmetry": 0.04, "Vzz_axis": "towards a neighbouring O", "isotope": "59Co", "quadrupole_coupling_size_MHz": 148, "highest_NQR_line_MHz": 31.7}, "Ru": {"Vzz_1e21_V_per_m2": 4.5, "asymmetry": 0.39, "isotope": "101Ru", "quadrupole_coupling_size_MHz": 50.1, "highest_NQR_line_MHz": 14.6}, "O1": {"Vzz_1e21_V_per_m2": 8.23, "asymmetry": 0.32, "isotope": "17O", "quadrupole_coupling_size_MHz": 5.09, "highest_NQR_line_MHz": 1.5}, "O2": {"Vzz_1e21_V_per_m2": 8.09, "asymmetry": 0.14, "isotope": "17O", "quadrupole_coupling_size_MHz": 5.01, "highest_NQR_line_MHz": 1.5}, "O3": {"Vzz_1e21_V_per_m2": 7.4, "asymmetry": 0.07, "isotope": "17O", "quadrupole_coupling_size_MHz": 4.58, "highest_NQR_line_MHz": 1.37}}}, "ground_state": {"method": "r²SCAN+U", "program": "dft", "energy_above_hull_meV_per_atom": 35, "magnetic_order": "antiferromagnetic", "kind_of_order_is_decided_in_this_method": false}, "notes_on_the_results": {"notes": ["By Löwdin's projections, Co's d orbitals hold 6.89 electrons, and dxy + dx²−y² − (dxz + dyz)/2 − dz² is +0.67, with z along the axis of Vzz. These counts move charge from anions to cations, so they compare only between sites with like neighbours, and to about 0.03 electron. A positive imbalance makes Vzz more positive, but uneven p orbitals, which aren't counted, often outweigh it.", "The gradients are those of the magnetic state, whose order, uneven filling of the orbitals or slight distortion can give a site a gradient or an asymmetry that the structure's symmetry forbids. Where it makes a site's atoms differ, the largest is given. Vzz runs from +7.59 to +8.23 at O1. An NQR line leaves out the hyperfine field of that order, which would split it.", "The remaining notes are on the crystal's structure and ground state.", "Another structure of this formula, one built by analogy with a form of Ca₂FeRuO₆, in space group P2_1/c, lies below the crystal.", "In its magnetic order, a distortion shifts atoms by up to 0.05 Å, which is averaged out in the structure that is given.", "The electrons with a U may settle in several states, and this is the lowest that a search found in this cell.", "The crystal has moments on Ru, which has no U, and in our tests on such compounds the gap in r²SCAN+U was typically a third of HSE06's.", "The ground state leaves out spin–orbit coupling, which is strong on Ru, and can change or remove the moments, and with them the order and any gap.", "In r²SCAN+U, a start with all its Co switched from high to low spin relaxes to about 67 meV per switched Co above the ground state, and to 51 in the best order found for the remaining spins. Any remaining spins were started parallel, so a start's first figure includes whatever that costs against their best order.", "In r²SCAN+U, a second search of the magnetic orders, which began from 0.1 μB on at least one Co, ends 5.1 meV per atom above the ground state. The balance between spin states depends strongly on the U, so the real crystal may be in another.", "A state with lower spins lies too close for these few starts to rule it out, so the kind of order isn't decided.", "Its competing phases had fewer starts in their searches, so one with Co may have a lower state too, which would raise the energy above the hull."]}, "run_times": {"this_property": ["r²SCAN+U single point with electric field gradients (40 atoms, 128 k-points, spin-polarised): 8.0 min on 16 vCPUs (Intel Xeon).", "r²SCAN+U single point (40 atoms, 128 k-points, spin-polarised): 4.1 min on 16 vCPUs (Intel Xeon).", "Together these used 3.2 vCPU-hours."]}}